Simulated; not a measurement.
{"formula": "Sr2PtAuP2", "space_group": "P-6m2", "property": "Mössbauer parameters", "of": {"nucleus": "197Au"}, "method": {"name": "r²SCAN", "program": "dft", "known_error": "Those of linear gold(I) were 11 to 38% too small, and those of square-planar gold(III) up to 1.9 mm/s off, most of all where the measured one is near zero."}, "notes": ["Spin–orbit coupling is left out, which can move the gradients at and beside Pt and Au. In our tests it moved some heavy elements' by next to nothing, and Bi's in Bi₂Se₃ by over half.", "The line was fitted to shifts from −1.47 to +2.45 mm/s, so one outside that range may be further off."], "structure": {"cell": {"a": 4.2, "c": 8.86}, "sites": [["Sr", "2g", 0, 0, 0.2409], ["Pt", "1c", "1/3", "2/3", 0], ["Au", "1f", "2/3", "1/3", 0.5], ["P", "1d", "1/3", "2/3", 0.5], ["P", "1e", "2/3", "1/3", 0]], "relaxed_in": "r²SCAN", "starting_structure": "a calculated one from the Open Quantum Materials Database"}, "values": {"sites": {"Au": {"isomer_shift_mm_per_s": null, "quadrupole_splitting_mm_per_s": 5.26, "Vzz_1e21_V_per_m2": 49.6, "asymmetry": 0, "Vzz_axis": "along c"}}}, "ground_state": {"method": "r²SCAN", "program": "dft", "energy_above_hull_meV_per_atom": 11, "magnetic_order": "none"}, "notes_on_the_results": {"notes": ["The parameters are for atoms at rest. Velocities are for the γ ray of 77.3 keV. The splitting has the sign of eQVzz, for the ground level's tabulated quadrupole moment Q of +547 mb (Stone, IAEA, INDC(NDS)-0833, 2021).", "At Au the isomer shift comes out as +3.81 mm/s.", "By Löwdin's projections in the DFT code, Au's d orbitals hold 9.58 electrons, and dxy + dx²−y² − (dxz + dyz)/2 − dz² is −0.08, with z along the axis of Vzz. These counts move charge from anions to cations, so they compare only between sites with like neighbours, and to about 0.03 electron. A positive imbalance makes Vzz more positive, but uneven p orbitals, which aren't counted, often outweigh it.", "The isomer shift is against a source in Pt, from the density at the nucleus by a straight line that is fitted to the measured shifts of 12 sites. It misses those by nearly a fifth of their range, so the shift isn't given as a value."]}, "run_times": {"this_property": ["r²SCAN single point with electric field gradients (6 atoms, 3,630 k-points): 62 s on 4 vCPUs (Intel Xeon).", "r²SCAN single point with electric field gradients on a coarser k-mesh as a check (6 atoms, 1,575 k-points): 30 s on 4 vCPUs (Intel Xeon).", "r²SCAN single point (6 atoms, 864 k-points): 18 s on 4 vCPUs (AMD EPYC).", "Together these used 7.3 vCPU-minutes."]}}